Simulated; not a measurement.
{"formula": "SrRu2GeP", "space_group": "I4mm", "property": "electric field gradients and quadrupole couplings", "method": {"name": "r²SCAN", "program": "dft", "known_error": "In our tests on 74 crystals, 83 quadrupole couplings of various elements lay typically 10% from the measured ones, and within 25% four times in five, though small ones can be far off."}, "notes": ["The gradients are for atoms at rest. Vzz is the tensor's principal value of largest size. A coupling is the size of eQVzz/h, for the isotope's tabulated quadrupole moment Q (Stone, IAEA, INDC(NDS)-0833, 2021)."], "caution": "Some of these results are doubtful; see the notes after them.", "structure": {"cell": {"a": 4.168, "c": 10.617}, "sites": [["Sr", "2a", 0, 0, 0], ["Ru", "4b", 0, 0.5, 0.2417], ["Ge", "2a", 0, 0, 0.36], ["P", "2a", 0, 0, 0.6475]], "relaxed_in": "r²SCAN", "starting_structure": "a calculated one from the Open Quantum Materials Database"}, "values": {"sites": {"Sr": {"Vzz_1e21_V_per_m2": -6.46, "asymmetry": 0.0, "isotope": "87Sr", "quadrupole_coupling_size_MHz": 47.7, "highest_NQR_line_MHz": 7.95}, "Ru": {"Vzz_1e21_V_per_m2": 5.13, "asymmetry": 0.21, "isotope": "101Ru", "quadrupole_coupling_size_MHz": 57.1, "highest_NQR_line_MHz": 17.0}, "Ge": {"Vzz_1e21_V_per_m2": 8.45, "asymmetry": 0.0, "Vzz_axis": "along c", "isotope": "73Ge", "quadrupole_coupling_size_MHz": 40.1, "highest_NQR_line_MHz": 6.68}, "P": {"Vzz_1e21_V_per_m2": 4.14, "asymmetry": 0.0}}}, "ground_state": {"method": "r²SCAN", "program": "dft", "energy_above_hull_meV_per_atom": 0, "magnetic_order": "none"}, "notes_on_the_results": {"notes": ["By Löwdin's projections, Ge's p orbital along the axis of Vzz holds 0.88 electrons, and the two across it 0.96 each on average. These counts move charge from anions to cations, so they compare only between sites with like neighbours, and to about 0.03 electron. In our tests an imbalance of under 0.2 electron followed the gradient poorly.", "At Sr, Ru and P, a coarser mesh of k-points may change the gradient by up to a quarter, or by 0.04 × 10²¹ V/m² where it is small."]}, "run_times": {"this_property": ["r²SCAN single point with electric field gradients, 2 runs (5 atoms): 21 s (2,025 k-points) and 40 s (4,608 k-points) on 4 vCPUs (AMD EPYC).", "r²SCAN single point (5 atoms, 972 k-points): 15 s on 4 vCPUs (AMD EPYC).", "Together these used 5.1 vCPU-minutes."]}}